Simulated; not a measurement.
{"series": "The ions of CrClₙ, in the gas", "what_changes": "the number of Cl ligands, n", "about": "These values are gathered from the members' own records, and the series may have further members that aren't given here. A pair of members is compared in the methods that have both. The methods disagree on it if two put it in opposite orders, each by more than any stated margin, and it's otherwise too close to tell if one is within that margin. Signs are counted likewise. A percentage is null where the mean size is within the margin. Agreement between methods doesn't show that they're right.", "quantities": [{"quantity": "the vertical ionisation energy, in eV", "methods_and_checks": ["Single points in PySCF, in a triple-zeta basis with diffuse functions (quadruple zeta for CCSD(T)), on ωB97X-D3(BJ) structures, with a shared spin–orbit shift and, unless the value is vertical, zero-point energy. A member may never have been made. The check that follows covers only the members that are marked as within it. On 24 measured vertical ionisation energies of transition metals' compounds (d⁰ and d¹⁰ halides and oxides, metallocenes and two carbonyls), ωB97M-V is off by a mean of 0.22 eV (2.3%), which passes the limit of 5% that was set beforehand, as do its trends."], "members": [{"member": "CrCl", "ωB97M-V": 8.28, "PBE0-D3(BJ)": 8.42, "r²SCAN-D4": 8.55, "B2GP-PLYP-D3(BJ)": 8.32, "CCSD(T)": 8.3}, {"member": "CrCl2", "note": "In the reference determinant of CCSD(T), CrCl2⁺ at the neutral's structure is a mixture of spins (⟨S²⟩ is 4.07, against 3.75 for a pure quartet), which makes CCSD(T) and B2GP-PLYP-D3(BJ) less sure. In r²SCAN-D4, CrCl2⁺ at the neutral's structure slid away from the electronic state that it started in.", "ωB97M-V": 10.11, "PBE0-D3(BJ)": 9.97, "r²SCAN-D4": 9.49, "B2GP-PLYP-D3(BJ)": 10.2, "CCSD(T)": 10.17}, {"member": "CrCl3", "note": "ωB97M-V is 0.37 eV from CCSD(T) for this value, so the main value is unsure. CCSD(T) is unsure, since its triples move it by 0.85 eV for this value. Its own record has more doubts.", "ωB97M-V": 10.69, "PBE0-D3(BJ)": 10.44, "r²SCAN-D4": 9.88, "B2GP-PLYP-D3(BJ)": 10.98, "CCSD(T)": 10.32}, {"member": "CrCl4", "note": "ωB97M-V is 0.61 eV from CCSD(T) for this value, so the main value is unsure. CCSD(T) is unsure, since its triples move it by 1.06 eV for this value. Its own record has more doubts.", "ωB97M-V": 10.78, "PBE0-D3(BJ)": 10.47, "r²SCAN-D4": 9.9, "B2GP-PLYP-D3(BJ)": 10.36, "CCSD(T)": 10.17}], "agreement": {"margin": 0.05, "all methods": {"on_each_member's_sign": {"agree": 4, "disagree": 0}, "on_each_pair's_order": {"agree": 4, "disagree": 1, "too_close_to_tell": 1}}, "PBE0-D3(BJ) against ωB97M-V": {"on_each_member's_sign": {"agree": 4, "disagree": 0}, "on_each_pair's_order": {"agree": 5, "disagree": 0, "too_close_to_tell": 1}, "mean_difference": -0.14, "mean_absolute_difference_as_percent_of_the_mean_size": 2.1, "mean_absolute_difference_in_changes_between_members_as_percent_of_their_mean_size": 18.1}, "r²SCAN-D4 against ωB97M-V": {"on_each_member's_sign": {"agree": 4, "disagree": 0}, "on_each_pair's_order": {"agree": 5, "disagree": 0, "too_close_to_tell": 1}, "mean_difference": -0.51, "mean_absolute_difference_as_percent_of_the_mean_size": 6.5, "mean_absolute_difference_in_changes_between_members_as_percent_of_their_mean_size": 45.0}, "B2GP-PLYP-D3(BJ) against ωB97M-V": {"on_each_member's_sign": {"agree": 4, "disagree": 0}, "on_each_pair's_order": {"agree": 5, "disagree": 1}, "mean_difference": 0.0, "mean_absolute_difference_as_percent_of_the_mean_size": 2.1, "mean_absolute_difference_in_changes_between_members_as_percent_of_their_mean_size": 27.0}, "CCSD(T) against ωB97M-V": {"on_each_member's_sign": {"agree": 4, "disagree": 0}, "on_each_pair's_order": {"agree": 4, "disagree": 1, "too_close_to_tell": 1}, "mean_difference": -0.225, "mean_absolute_difference_as_percent_of_the_mean_size": 2.7, "mean_absolute_difference_in_changes_between_members_as_percent_of_their_mean_size": 29.7}}}, {"quantity": "the adiabatic ionisation energy, in eV", "methods_and_checks": ["Single points in PySCF, in a triple-zeta basis with diffuse functions (quadruple zeta for CCSD(T)), on ωB97X-D3(BJ) structures, with a shared spin–orbit shift and, unless the value is vertical, zero-point energy. A member may never have been made. Each ion has the lowest form that any start reached. Other isomers weren't searched for, and may lie lower. The check that follows covers only the members that are marked as within it. On 23 measured adiabatic ionisation energies of transition metals' compounds (small oxides, carbonyls, Cp compounds and three monofluorides), ωB97M-V is off by a mean of 0.22 eV (2.9%), which passes the limit of 5% that was set beforehand, as do its trends."], "members": [{"member": "CrCl", "ωB97M-V": 8.2, "PBE0-D3(BJ)": 8.34, "r²SCAN-D4": 8.47, "B2GP-PLYP-D3(BJ)": 8.25, "CCSD(T)": 8.2}, {"member": "CrCl2", "ωB97M-V": 9.81, "PBE0-D3(BJ)": 9.66, "r²SCAN-D4": 9.33, "B2GP-PLYP-D3(BJ)": 9.65, "CCSD(T)": 9.65}, {"member": "CrCl3", "note": "ωB97M-V is 0.40 eV from CCSD(T) for this value, so the main value is unsure. CCSD(T) is unsure, since its triples move it by 0.86 eV for this value. Its own record has more doubts.", "ωB97M-V": 10.45, "PBE0-D3(BJ)": 10.24, "r²SCAN-D4": 9.75, "B2GP-PLYP-D3(BJ)": 9.86, "CCSD(T)": 10.05}, {"member": "CrCl4", "note": "ωB97M-V is 0.61 eV from CCSD(T) for this value, so the main value is unsure. CCSD(T) is unsure, since its triples move it by 1.03 eV for this value. Its own record has more doubts.", "ωB97M-V": 10.6, "PBE0-D3(BJ)": 10.33, "r²SCAN-D4": 9.86, "B2GP-PLYP-D3(BJ)": 9.62, "CCSD(T)": 9.99}], "agreement": {"margin": 0.05, "all methods": {"on_each_member's_sign": {"agree": 4, "disagree": 0}, "on_each_pair's_order": {"agree": 4, "disagree": 1, "too_close_to_tell": 1}}, "PBE0-D3(BJ) against ωB97M-V": {"on_each_member's_sign": {"agree": 4, "disagree": 0}, "on_each_pair's_order": {"agree": 6, "disagree": 0}, "mean_difference": -0.122, "mean_absolute_difference_as_percent_of_the_mean_size": 2.0, "mean_absolute_difference_in_changes_between_members_as_percent_of_their_mean_size": 16.5}, "r²SCAN-D4 against ωB97M-V": {"on_each_member's_sign": {"agree": 4, "disagree": 0}, "on_each_pair's_order": {"agree": 6, "disagree": 0}, "mean_difference": -0.412, "mean_absolute_difference_as_percent_of_the_mean_size": 5.6, "mean_absolute_difference_in_changes_between_members_as_percent_of_their_mean_size": 41.5}, "B2GP-PLYP-D3(BJ) against ωB97M-V": {"on_each_member's_sign": {"agree": 4, "disagree": 0}, "on_each_pair's_order": {"agree": 4, "disagree": 1, "too_close_to_tell": 1}, "mean_difference": -0.42, "mean_absolute_difference_as_percent_of_the_mean_size": 4.6, "mean_absolute_difference_in_changes_between_members_as_percent_of_their_mean_size": 44.9}, "CCSD(T) against ωB97M-V": {"on_each_member's_sign": {"agree": 4, "disagree": 0}, "on_each_pair's_order": {"agree": 5, "disagree": 1}, "mean_difference": -0.292, "mean_absolute_difference_as_percent_of_the_mean_size": 3.0, "mean_absolute_difference_in_changes_between_members_as_percent_of_their_mean_size": 26.4}}}, {"quantity": "the adiabatic electron affinity, in eV", "methods_and_checks": ["Single points in PySCF, in a triple-zeta basis with diffuse functions (quadruple zeta for CCSD(T)), on ωB97X-D3(BJ) structures, with a shared spin–orbit shift and, unless the value is vertical, zero-point energy. A member may never have been made. Each ion has the lowest form that any start reached. Other isomers weren't searched for, and may lie lower. The check that follows covers only the members that are marked as within it. On 36 measured adiabatic electron affinities of transition metals' compounds (mostly oxides and carbonyls, with only two halides), ωB97M-V is off by a mean of 0.20 eV (9.8%), which passes the limit of 12% that was set beforehand, as do its trends."], "members": [{"member": "CrCl", "note": "The quintet of CrCl⁻ lies too close to its septet to be sure of its spin.", "ωB97M-V": 1.04, "PBE0-D3(BJ)": 1.13, "r²SCAN-D4": 1.18, "B2GP-PLYP-D3(BJ)": 1.06, "CCSD(T)": 1.12}, {"member": "CrCl2", "ωB97M-V": 2.53, "PBE0-D3(BJ)": 2.58, "r²SCAN-D4": 2.55, "B2GP-PLYP-D3(BJ)": 2.6, "CCSD(T)": 2.5}, {"member": "CrCl3", "ωB97M-V": 3.85, "PBE0-D3(BJ)": 3.6, "r²SCAN-D4": 3.29, "B2GP-PLYP-D3(BJ)": 3.74, "CCSD(T)": 3.7}, {"member": "CrCl4", "note": "ωB97M-V is 0.39 eV from CCSD(T) for this value, so the main value is unsure. CCSD(T) is unsure, since its triples move it by 0.85 eV for this value.", "ωB97M-V": 4.32, "PBE0-D3(BJ)": 4.02, "r²SCAN-D4": 3.59, "B2GP-PLYP-D3(BJ)": 3.69, "CCSD(T)": 3.93}], "agreement": {"margin": 0.05, "all methods": {"on_each_member's_sign": {"agree": 4, "disagree": 0}, "on_each_pair's_order": {"agree": 5, "disagree": 0, "too_close_to_tell": 1}}, "PBE0-D3(BJ) against ωB97M-V": {"on_each_member's_sign": {"agree": 4, "disagree": 0}, "on_each_pair's_order": {"agree": 6, "disagree": 0}, "mean_difference": -0.103, "mean_absolute_difference_as_percent_of_the_mean_size": 5.9, "mean_absolute_difference_in_changes_between_members_as_percent_of_their_mean_size": 13.2}, "r²SCAN-D4 against ωB97M-V": {"on_each_member's_sign": {"agree": 4, "disagree": 0}, "on_each_pair's_order": {"agree": 6, "disagree": 0}, "mean_difference": -0.283, "mean_absolute_difference_as_percent_of_the_mean_size": 12.4, "mean_absolute_difference_in_changes_between_members_as_percent_of_their_mean_size": 28.6}, "B2GP-PLYP-D3(BJ) against ωB97M-V": {"on_each_member's_sign": {"agree": 4, "disagree": 0}, "on_each_pair's_order": {"agree": 5, "disagree": 0, "too_close_to_tell": 1}, "mean_difference": -0.162, "mean_absolute_difference_as_percent_of_the_mean_size": 7.1, "mean_absolute_difference_in_changes_between_members_as_percent_of_their_mean_size": 20.0}, "CCSD(T) against ωB97M-V": {"on_each_member's_sign": {"agree": 4, "disagree": 0}, "on_each_pair's_order": {"agree": 6, "disagree": 0}, "mean_difference": -0.122, "mean_absolute_difference_as_percent_of_the_mean_size": 5.5, "mean_absolute_difference_in_changes_between_members_as_percent_of_their_mean_size": 13.7}}}, {"quantity": "the peak of the total cross section for ionisation by electrons, in Å²", "methods_and_checks": ["The binary-encounter-Bethe (BEB) model, on PySCF's Hartree–Fock orbitals with its threshold moved to DFT's ionisation energy, or on G₀W₀'s levels from ωB97X-D3(BJ). Both have core potentials beyond Ne. On 1 measured peak cross section of a transition metal's compound, BEB on Hartree–Fock's levels is off by 0.30 Å² (2.0%), but that is too few to judge."], "members": [{"member": "CrCl", "note": "Hartree–Fock's electronic state is only partly like DFT's, so the sum on its levels is rougher than usual.", "BEB on Hartree–Fock's levels": 7.1, "BEB on G₀W₀'s levels": 8.53}, {"member": "CrCl2", "BEB on Hartree–Fock's levels": 9.55, "BEB on G₀W₀'s levels": 10.4}, {"member": "CrCl3", "BEB on Hartree–Fock's levels": 11.8, "BEB on G₀W₀'s levels": 13.2}, {"member": "CrCl4", "BEB on Hartree–Fock's levels": 14.3, "BEB on G₀W₀'s levels": 16.4}], "agreement": {"BEB on G₀W₀'s levels against BEB on Hartree–Fock's levels": {"on_each_member's_sign": {"agree": 4, "disagree": 0}, "on_each_pair's_order": {"agree": 6, "disagree": 0}, "mean_difference": 1.44, "mean_absolute_difference_as_percent_of_the_mean_size": 13.5, "mean_absolute_difference_in_changes_between_members_as_percent_of_their_mean_size": 15.8}}}, {"quantity": "the mean static electronic polarisability, in Å³", "methods_and_checks": ["ωB97M-V without its VV10 term, in PySCF, with all electrons in x2c-TZVPPall and diffuse functions. The polarisability is the electronic part alone, from the dipole in small static fields. The check that follows covers only the members that are marked as within it. On 16 measured polarisabilities (of hydrides, halides, three metallocenes and OsO4), ωB97M-V is off by a mean of 0.31 Å³ (3.6%), which passes the limit of 6% that was set beforehand, as do its trends."], "members": [{"member": "CrCl", "ωB97M-V": 8.72}, {"member": "CrCl2", "ωB97M-V": 8.85}, {"member": "CrCl3", "ωB97M-V": 11.6}, {"member": "CrCl4", "ωB97M-V": 14.4}]}]}